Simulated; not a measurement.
{"material": "amorphous SiO₂/largely crystalline HfO₂ with an oxide layer of 75% Ag and 25% C", "family": "dipole layers between amorphous silica and largely crystalline hafnia", "design": {"dopant": "C", "codopant": "Ag", "share": 75}, "added_cations_1e14_per_cm2": {"Ag": 5.44, "C": 1.81}, "method": "Learned potentials made this structure. NEP89 quenched the two films, and PET-MAD relaxed them, and then, with every mass set to 25 u, melted the middle of the stack at 5000 K, held it at 3200 K for 4.5 ps, cooled it to 1400 K in 9 ps and then to 100 K, and relaxed it. r²SCAN at 500 eV (PAW, Γ point, dipole correction) then relaxed it for up to 12 steps, towards 0.12 eV/Å. Atoms tagged 0 stayed where the potentials put them, and those tagged 2 moved as one body. The undoped stacks' and crystalline oxides' values were calculated beforehand in the DFT code, with the same PAW files. A threshold shift is the vacuum step of a blank, which is the same stack with a layer of HfO₂, less this stack's. In trials with C alone, no chain of bonds joined the silica to the hafnia in 12 of 16 cells. The shift of such a cell is that of two separate faces with the oxide between them, and not of a bonded gate stack. About half of the carbon was free CO₂.", "check_against_measurements": "This method missed its check: for six elements, differences between mean shifts were 0.32 V off, where 0.25 was allowed and predicting no change gives 0.44. That supports a large change's direction, and not its size. The other quantities are unchecked. No measured shift was compared for Ag. No measured shift was compared for C.", "limits": "There is no silicon channel, gate metal or fixed charge, and the layer was put at the interface by hand. The potentials have no explicit long-range electrostatics. PET-MAD's energies favour large dipoles more than r²SCAN's do, so it probably exaggerates differences between layers. The slab's free faces can set its gap. The melt's height is fixed by an assumed volume for each oxide, which the added thickness mostly repeats.", "note": "This is one small glass. Its step scatters from glass to glass by 0.6 to 1.2 V, depending on the layer, so only the mean of many is a prediction. A state's shares are as the DFT code divides it among the atoms, and another division would give other shares.", "zero_of_the_shifts": "The blank only adds HfO₂ to HfO₂, which should shift nothing, yet its vacuum step lies 0.26 ± 0.05 V from that of the stack with no layer, for an unknown cause. So the zero of these shifts is unsure by about that much, and those from the blank were mostly more negative than the measured ones.", "threshold_shift_of_all_cells_V": {"mean": -0.906, "standard_error": 0.093, "cells": 125, "mean_from_the_stack_with_no_layer": -0.631}, "r2SCAN": {"vacuum_step_hafnia_less_silica_eV": 0.61, "slab_gap_eV": 1.563, "highest_filled_state_shares": {"Si": 0.0, "O": 0.44, "Hf": 0.03, "Ag": 0.53, "C": 0.0}, "lowest_empty_state_shares": {"Si": 0.03, "O": 0.39, "Hf": 0.01, "Ag": 0.56, "C": 0.01}, "threshold_shift_V": -2.389, "largest_force_left_eV_per_angstrom": 0.41, "dopants": {"Ag": {"effective_coordination_number": 2.78, "oxygen_bond_angstrom": 2.289, "share_of_its_oxygens_on_Si": 0.14, "share_of_its_oxygens_on_Hf": 0.71}, "C": {"effective_coordination_number": 2.5, "oxygen_bond_angstrom": 1.222, "share_of_its_oxygens_on_Si": 0.0, "share_of_its_oxygens_on_Hf": 0.2}}, "Si_O_Si_bridges": 48, "oxygens_on_one_Si": 0, "O_O_bonds": 0}, "structure_from_the_learned_potentials": {"cell_angstrom": [10.5, 10.5, 29.0], "elements": "Si O O Si O O O O O O O O O O Si O O O O Si O Si O Si O O O Si O O Si O Si Si O O O O O Si O O Si Si Si Si Si O O O O O O Si Si O O O Si Si Si Si O O O O O O Si Si O O O O O Hf O O Hf Hf O O O Hf Hf O Hf O Hf O O Hf O O O O O O O O O O Hf Hf O Hf O Hf Hf Hf O O Hf O O O O O O O O Hf O O O O O O Hf O O Hf O Hf Hf O Hf O Hf Hf Hf O O O Ag C O O C O O Ag O Ag Ag O Ag Ag O", "tags": "011000001100101101111111010100100110011011101011111001101100001100000110122221121212221222111222221221211121111121112211121121211222111122212122111111111111111", "positions_angstrom": [[5.218, 5.362, 7.94], [1.197, 5.981, 11.513], [8.076, 3.866, 9.227], [4.324, 3.213, 6.051], [1.137, 1.319, 5.867], [6.629, 0.207, 6.069], [0.399, 10.289, 8.021], [4.559, 6.758, 7.381], [2.542, 4.408, 9.816], [2.71, 0.956, 12.575], [2.836, 3.386, 5.409], [2.194, 7.564, 6.597], [0.826, 8.08, 9.872], [7.838, 1.337, 8.187], [1.566, 3.221, 9.276], [9.485, 6.067, 10.007], [4.456, 1.588, 6.18], [9.09, 9.28, 9.796], [5.965, 6.843, 11.786], [9.255, 1.523, 11.972], [5.411, 5.402, 9.565], [4.482, 9.762, 9.333], [3.938, 0.269, 10.461], [6.42, 2.541, 11.88], [0.028, 6.51, 5.448], [0.183, 2.059, 12.504], [10.154, 7.907, 7.602], [0.118, 6.938, 10.804], [5.563, 3.87, 5.175], [4.366, 4.037, 7.474], [1.711, 2.102, 11.949], [4.326, 9.26, 6.228], [7.028, 4.199, 5.877], [9.398, 4.777, 9.016], [9.713, 7.787, 11.896], [3.38, 8.829, 8.593], [7.637, 2.713, 6.085], [5.517, 8.718, 10.024], [5.249, 1.588, 12.49], [1.472, 2.885, 6.145], [3.811, 5.591, 11.719], [9.349, 10.428, 12.226], [5.846, 8.473, 11.584], [0.607, 7.782, 6.279], [2.412, 4.91, 11.359], [0.201, 0.11, 6.4], [8.869, 9.13, 11.414], [6.062, 4.156, 11.909], [3.67, 10.239, 15.343], [7.899, 2.263, 12.583], [4.812, 9.424, 12.456], [1.792, 2.91, 7.737], [9.182, 0.542, 6.088], [5.327, 5.454, 11.185], [7.909, 2.266, 9.472], [9.522, 5.233, 7.498], [6.54, 2.103, 10.324], [1.712, 1.978, 10.314], [10.381, 8.952, 8.834], [7.81, 1.194, 6.585], [5.103, 0.162, 6.621], [3.623, 8.076, 7.167], [0.091, 3.814, 9.461], [9.137, 1.728, 10.375], [5.194, 0.178, 8.229], [0.514, 9.245, 5.564], [6.644, 5.122, 7.172], [0.252, 3.848, 5.672], [9.777, 5.136, 5.911], [4.18, 0.409, 12.059], [7.425, 7.98, 16.397], [8.309, 4.967, 5.189], [3.755, 4.48, 20.11], [5.466, 8.523, 22.0], [5.467, 5.804, 21.816], [1.969, 7.059, 23.398], [1.968, 5.805, 21.816], [2.266, 4.208, 17.942], [9.237, 6.041, 19.741], [5.464, 1.803, 23.389], [5.606, 10.345, 17.788], [3.714, 0.51, 23.754], [3.609, 9.829, 20.19], [7.215, 9.641, 22.286], [0.216, 4.396, 22.304], [1.963, 3.278, 22.007], [1.975, 8.372, 19.359], [7.212, 2.951, 23.823], [8.962, 1.803, 23.392], [8.965, 3.282, 22.011], [10.336, 9.25, 14.637], [7.224, 8.821, 18.252], [7.132, 10.088, 20.041], [7.214, 8.205, 23.82], [1.959, 0.555, 21.803], [8.969, 5.81, 21.822], [8.962, 0.556, 21.803], [1.967, 8.525, 22.0], [0.248, 4.566, 20.215], [0.213, 2.95, 23.825], [5.464, 0.552, 21.802], [5.774, 2.427, 19.04], [3.715, 4.393, 22.296], [1.812, 0.782, 19.626], [1.5, 7.792, 13.939], [5.249, 6.065, 19.732], [3.717, 8.207, 23.818], [1.938, 5.446, 19.509], [4.099, 3.385, 18.146], [7.402, 3.707, 18.533], [5.534, 4.869, 18.079], [1.903, 9.974, 18.157], [5.466, 7.057, 23.399], [7.2, 5.051, 20.168], [3.39, 6.978, 19.861], [3.474, 1.725, 19.124], [7.212, 0.509, 23.759], [3.719, 5.762, 23.771], [0.553, 7.033, 19.85], [7.634, 2.816, 16.697], [0.226, 1.734, 19.09], [3.716, 9.642, 22.282], [8.251, 2.351, 19.625], [1.934, 7.081, 17.769], [7.216, 5.762, 23.776], [8.584, 10.498, 17.77], [8.966, 8.528, 22.008], [4.579, 2.585, 16.356], [9.127, 0.655, 19.652], [5.466, 3.278, 22.004], [0.224, 5.763, 23.779], [1.962, 1.803, 23.391], [10.311, 1.613, 15.612], [5.247, 0.6, 19.647], [8.51, 1.173, 16.153], [6.923, 0.521, 15.14], [0.217, 9.644, 22.284], [0.211, 0.509, 23.759], [8.968, 7.06, 23.404], [5.171, 0.72, 16.036], [7.215, 4.396, 22.301], [0.33, 9.804, 20.214], [3.713, 2.951, 23.82], [0.22, 8.206, 23.818], [6.359, 4.387, 15.648], [7.724, 7.036, 15.58], [2.22, 3.61, 12.31], [5.776, 7.71, 18.895], [0.662, 8.513, 14.292], [8.596, 7.792, 19.107], [8.939, 6.718, 15.335], [1.76, 0.724, 15.593], [6.768, 6.45, 14.926], [0.68, 3.035, 17.025], [8.129, 6.181, 13.057], [8.902, 5.0, 18.107], [0.061, 6.778, 16.795], [3.051, 8.451, 16.435], [7.349, 8.953, 11.875]]}, "structure_after_r2SCAN": {"cell_angstrom": [10.5, 10.5, 29.0], "elements": "Si O O Si O O O O O O O O O O Si O O O O Si O Si O Si O O O Si O O Si O Si Si O O O O O Si O O Si Si Si Si Si O O O O O O Si Si O O O Si Si Si Si O O O O O O Si Si O O O O O Hf O O Hf Hf O O O Hf Hf O Hf O Hf O O Hf O O O O O O O O O O Hf Hf O Hf O Hf Hf Hf O O Hf O O O O O O O O Hf O O O O O O Hf O O Hf O Hf Hf O Hf O Hf Hf Hf O O O Ag C O O C O O Ag O Ag Ag O Ag Ag O", "tags": "011000001100101101111111010100100110011011101011111001101100001100000110122221121212221222111222221221211121111121112211121121211222111122212122111111111111111", "positions_angstrom": [[5.218, 5.362, 7.94], [1.209, 6.029, 11.529], [8.085, 3.875, 9.221], [4.324, 3.213, 6.051], [1.137, 1.319, 5.867], [6.629, 0.207, 6.069], [0.399, 10.289, 8.021], [4.559, 6.758, 7.381], [2.528, 4.468, 9.794], [2.707, 0.991, 12.562], [2.836, 3.386, 5.409], [2.194, 7.564, 6.597], [0.832, 8.095, 9.866], [7.838, 1.337, 8.187], [1.579, 3.25, 9.278], [9.512, 6.079, 9.994], [4.456, 1.588, 6.18], [9.085, 9.28, 9.777], [5.995, 6.872, 11.801], [9.273, 1.542, 11.919], [5.424, 5.434, 9.553], [4.48, 9.77, 9.356], [3.956, 0.271, 10.494], [6.43, 2.579, 11.838], [0.028, 6.51, 5.448], [0.189, 2.09, 12.457], [10.154, 7.907, 7.602], [0.116, 6.965, 10.814], [5.563, 3.87, 5.175], [4.366, 4.037, 7.474], [1.73, 2.141, 11.945], [4.326, 9.26, 6.228], [7.028, 4.199, 5.877], [9.407, 4.786, 9.024], [9.691, 7.802, 11.878], [3.38, 8.829, 8.593], [7.637, 2.713, 6.085], [5.504, 8.717, 10.042], [5.267, 1.634, 12.452], [1.472, 2.885, 6.145], [3.825, 5.645, 11.688], [9.382, 10.446, 12.196], [5.848, 8.497, 11.61], [0.607, 7.782, 6.279], [2.424, 4.959, 11.35], [0.201, 0.11, 6.4], [8.867, 9.145, 11.404], [6.063, 4.185, 11.867], [4.121, 11.126, 15.096], [7.934, 2.326, 12.471], [4.813, 9.44, 12.483], [1.792, 2.91, 7.737], [9.182, 0.542, 6.088], [5.352, 5.5, 11.185], [7.914, 2.273, 9.466], [9.522, 5.233, 7.498], [6.533, 2.121, 10.284], [1.751, 2.014, 10.306], [10.381, 8.952, 8.834], [7.81, 1.194, 6.585], [5.103, 0.162, 6.621], [3.623, 8.076, 7.167], [0.094, 3.812, 9.448], [9.162, 1.704, 10.316], [5.194, 0.178, 8.229], [0.514, 9.245, 5.564], [6.644, 5.122, 7.172], [0.252, 3.848, 5.672], [9.777, 5.136, 5.911], [4.191, 0.436, 12.112], [7.701, 9.042, 16.243], [8.309, 4.967, 5.189], [4.201, 5.505, 19.997], [5.918, 9.571, 21.89], [5.919, 6.852, 21.705], [2.421, 8.106, 23.287], [2.42, 6.852, 21.705], [2.72, 5.223, 17.83], [9.686, 7.094, 19.642], [5.916, 2.851, 23.279], [6.003, 11.312, 17.699], [4.166, 1.558, 23.643], [4.048, 10.855, 20.066], [7.667, 10.688, 22.176], [0.668, 5.443, 22.193], [2.415, 4.326, 21.897], [2.422, 9.395, 19.15], [7.664, 3.998, 23.713], [9.415, 2.851, 23.281], [9.418, 4.329, 21.9], [10.05, 10.432, 15.116], [7.686, 9.854, 18.143], [7.59, 11.113, 19.93], [7.667, 9.252, 23.709], [2.411, 1.602, 21.692], [9.422, 6.857, 21.712], [9.414, 1.604, 21.692], [2.42, 9.573, 21.889], [0.681, 5.612, 20.094], [0.666, 3.997, 23.714], [5.916, 1.6, 21.691], [6.25, 3.416, 18.887], [4.168, 5.441, 22.186], [2.266, 1.808, 19.524], [0.988, 8.944, 14.076], [5.699, 7.073, 19.621], [4.169, 9.254, 23.708], [2.38, 6.464, 19.415], [4.549, 4.378, 18.066], [7.854, 4.728, 18.424], [5.976, 5.867, 17.964], [2.395, 11.054, 17.994], [5.919, 8.104, 23.288], [7.662, 6.084, 20.044], [3.836, 8.003, 19.656], [3.939, 2.783, 19.12], [7.664, 1.556, 23.648], [4.171, 6.809, 23.66], [1.023, 8.067, 19.716], [8.121, 3.876, 16.576], [0.692, 2.759, 18.962], [4.169, 10.689, 22.172], [8.72, 3.406, 19.526], [2.311, 8.124, 17.558], [7.669, 6.809, 23.666], [9.007, 11.56, 17.678], [9.419, 9.575, 21.898], [4.976, 3.514, 16.261], [9.588, 1.71, 19.551], [5.918, 4.325, 21.894], [0.676, 6.81, 23.669], [2.414, 2.851, 23.28], [10.752, 2.673, 15.497], [5.693, 1.61, 19.551], [8.95, 2.201, 16.056], [7.311, 1.57, 15.088], [0.67, 10.691, 22.174], [0.663, 1.556, 23.649], [9.421, 8.108, 23.294], [5.548, 1.631, 15.946], [7.668, 5.443, 22.191], [0.801, 10.841, 20.085], [4.166, 3.998, 23.709], [0.673, 9.254, 23.708], [6.546, 5.271, 15.537], [7.898, 8.023, 15.49], [2.232, 3.654, 12.287], [6.312, 8.724, 18.888], [0.256, 9.672, 14.601], [9.12, 8.832, 18.893], [9.084, 7.633, 15.196], [2.175, 1.626, 15.598], [6.876, 7.423, 14.966], [1.213, 4.099, 16.798], [8.291, 6.276, 13.463], [9.337, 6.061, 17.979], [0.398, 7.304, 16.794], [3.392, 9.389, 16.174], [7.342, 9.031, 11.848]]}, "run_times": ["melt and quench of 2 cells with the learned potential PET-MAD, 64 runs (159 atoms): 2,135 to 7,452 s each on 4 vCPUs (AMD EPYC, Intel Xeon).", "r²SCAN relaxation, 126 runs (159 atoms): 114 to 886 s each on 16 vCPUs (AMD EPYC, Intel Xeon).", "HSE06 single point, 4 runs (159 atoms): 567 to 666 s each on 16 vCPUs (AMD EPYC, Intel Xeon)."]}